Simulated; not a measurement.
{"formula": "Ca2Pd2AgAu5", "space_group": "P4/mbm", "property": "orbital make-up of the electronic states", "method": {"name": "r²SCAN, with Löwdin's projections of the states", "program": "our DFT code", "known_error": "In our tests on 61 crystals, our DFT code and VASP agreed within 0.05 eV on a centre and 1 point on a share nine times in ten, but another choice of orbitals often changes a share by 10 to 60% of itself, and typically moves a centre by 0.1 eV, or by 0.3 for an early metal's d and 0.7 for a metal's p."}, "notes": ["Our DFT code projects the states on free atoms' orbitals, made orthogonal by Löwdin's method, and our own script averages over energy, so counts and shares are approximate.", "A shell's centre is the mean energy of the middle 80% of its filled states, over all its element's atoms, and its marks are the means around their 10% and 90% points. Its count includes its share of the bonds, so a formally empty shell has one too.", "Energies are from the Fermi level, and states are counted down to −12 eV. A shell may have gaps between its marks, so its centre is a mean and needn't be a level. Weight in a distant band can pull a mark far out, and the centre too.", "Densities of states are of both spins, and are converged to about 5%, except beside narrow peaks and in dips. Those at the Fermi level are averaged over about 0.1 eV, so beside a steep edge they take in its tail.", "The empty d shell of Ca is projected on for the shares, and not for the counts.", "The d shell of Ca is wide enough to take in part of the neighbours' states, so its weight at the Fermi level can be too high.", "These states are calculated without spin–orbit coupling, which would split Au 5d."], "caution": "Some of these results are doubtful; see the notes after them.", "values": {"filled_shells": {"Pd 4d": {"electrons_per_atom": 9.6, "centre_eV": -2.86, "lower_mark_eV": -5.3, "upper_mark_eV": -1.6}, "Ag 4d": {"electrons_per_atom": 9.9, "centre_eV": -4.54, "lower_mark_eV": -5.8, "upper_mark_eV": -3.3}, "Au 5d": {"electrons_per_atom": 9.8, "centre_eV": -4.49, "lower_mark_eV": -5.8, "upper_mark_eV": -2.5}}, "states_at_the_fermi_level_per_eV_per_atom": 0.25, "mean_states_per_eV_per_atom_in_ranges_from_the_fermi_level": {"−1.5 to 0 eV": 0.33, "−0.3 to 0 eV": 0.26, "0 to 0.3 eV": 0.27, "0 to 1.5 eV": 0.35}, "shares_at_the_fermi_level_percent": {"Ca 3d": 15, "Au 5d": 12, "Pd 4d": 9, "Ag 4d": 1, "the rest": 63}, "states_at_the_fermi_level_per_eV_per_atom_of_its_element": {"Ca 3d": 0.18, "Pd 4d": 0.12, "Ag 4d": 0.033, "Au 5d": 0.059}}, "structure": {"cell": {"a": 9.567, "c": 4.234}, "sites": [["Ca", "4g", 0.1734, 0.6734, 0], ["Pd", "4g", 0.3744, 0.8744, 0], ["Ag", "2a", 0, 0, 0], ["Au", "2c", 0, 0.5, 0.5], ["Au", "8j", 0.0638, 0.2009, 0.5]], "relaxed_in": "r²SCAN", "starting_structure": "a calculated one from the Alexandria database"}, "ground_state": {"method": "r²SCAN", "program": "our DFT code", "energy_above_hull_meV_per_atom": 20, "magnetic_order": "none"}, "notes_on_the_results": {"notes": ["Within 1.5 eV of the Fermi level the density of states, per eV and atom and averaged over about 0.1 eV, is highest (0.63) at the lower end of that range. Within 1.5 eV of the Fermi level it is lowest (0.23) at −0.65 eV.", "The rest of the states lies in shells that aren't named, such as most elements' outer s, or in no orbital, as between the atoms. At the Fermi level it is so large that the named shells are a poor description. Most metals' empty p shells aren't projected on, so their neighbours' counts and shares take in part of that weight."]}, "run_times": {"this_property": ["Our DFT code, r²SCAN single point with density of states, 2 runs (20 atoms, 144 k-points, 784-point k-mesh for the density of states): 64 to 96 s each on 16 vCPUs (Intel Xeon).", "Of these, the runs added for the analysis of the shells (methods run: r²SCAN) used 26 vCPU-minutes.", "Of these, the runs added for the analysis of the Fermi level (methods run: r²SCAN) used 17 vCPU-minutes.", "A calculation may also rest on runs that weren't added for it."]}}